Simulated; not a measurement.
{"formula": "BaSrTi2O6", "space_group": "P4/mmm", "property": "point defect", "of": {"defect": "Ti vacancy"}, "method": {"name": "r²SCAN supercell at one k-point, searched from several starting structures in PBEsol, corrected for its size, and set against HSE06's band edges", "program": "VASP 6.6.1, with our DFT code for the band edges and the permittivity, and pydefect 0.10.1 for the correction", "known_error": "This sort of defect wasn't checked systematically, but donors' levels deeper than 0.1 eV were 0.4 eV from measured ones on average, and anion vacancies' 0.6 eV; formation energies were 0.5 eV off for Schottky and Frenkel pairs, nearly all in halides, and a like calculation of neutral oxygen vacancies was 0.8 eV off."}, "notes": ["Charges from +2 to −4 were calculated, in a supercell of 80 atoms whose images lie 11.2 Å apart. There, at one mean-value k-point, away from Γ, VASP relaxed 47 defect structures with PBEsol, and then, with r²SCAN, the best at each charge that the defect held. A relaxation stops, often at its first step in the second functional, once it is predicted to gain under 4 meV more in the first or 8 meV in the second, and that gain is counted. One that runs out of steps may have up to 50 meV left. The size correction (after Kumagai and Oba) uses a static permittivity taken as over 200. In our DFT code's perturbation theory with r²SCAN a polar vibration is imaginary, at 165i cm⁻¹, so the crystal has no static permittivity of its own, and that vibration is taken as real and very soft.", "At a charge of −2 or above, the vacancy's holes can bond the anions around it in many ways. So further starting structures brought those anions together, or moved one towards the empty site. The most promising new structures, if any, were also relaxed in r²SCAN, and count where it finds them clearly lower. A still lower one isn't ruled out.", "Only the nearest neighbours are listed, so longer bonds may be left out.", "The remaining notes are on the crystal's structure and ground state.", "The gap in r²SCAN is typically 20 to 30% too narrow, by our tests."], "caution": "Some of these results are doubtful; see the notes after them.", "values": {"stable_charges": null, "transition_levels": null, "formation_energy_with_fermi_level_at_valence_band_top_eV": null, "formation_energy_with_fermi_level_in_mid_gap_eV": null}, "structure": {"cell": {"a": 3.951, "c": 7.899}, "sites": [["Ba", "1a", 0, 0, 0], ["Sr", "1b", 0, 0, 0.5], ["Ti", "2h", 0.5, 0.5, 0.2551], ["O", "1c", 0.5, 0.5, 0], ["O", "1d", 0.5, 0.5, 0.5], ["O", "4i", 0, 0.5, 0.2583]], "relaxed_in": "r²SCAN", "starting_structure": "a calculated one from the Alexandria database"}, "ground_state": {"method": "r²SCAN", "program": "our DFT code", "energy_above_hull_meV_per_atom": 5, "magnetic_order": "none"}, "notes_on_the_results": {"notes": ["By its imaginary polar vibration the perfect crystal would distort at 0 K, and these numbers are for the undistorted form.", "In our DFT code's perturbation theory with r²SCAN a polar vibration at Γ is imaginary, at 165i cm⁻¹, so the crystal would distort, unless zero-point motion or heat holds it. The numbers below are for its undistorted form, and may include some of that distortion's gain. Any correction for the cell's size uses a stand-in for its permittivity. So they are printed only as calculated, and, whatever is said below, none counts as a value.", "The band edges are HSE06's, by our DFT code, 3.3 eV apart. Aligned by the mean electrostatic potential, HSE06's valence-band top lies 0.71 eV below r²SCAN's, and its conduction-band bottom 0.39 eV above r²SCAN's, whose gap is 2.18 eV with the supercell's settings. Unless it is said below, a deep level stays put while those edges move, so its depth changes by that edge's shift.", "The defect's levels aren't settled, since the perfect crystal itself gains by the distortion that the defect sets off.", "What follows is what came out all the same, and none of it is settled. Started from the distortion around one of the defect's states, the perfect supercell falls by 0.16 eV in PBEsol, and each state's energy may hold a gain of that kind. As the Fermi level rises through the gap, the defect's charge goes from +2 to +1, then −4. (+2/+1) lies 0.80 eV above the valence-band top and 2.48 eV below the conduction-band bottom. (+1/−4) lies 1.17 eV above the valence-band top and 2.10 eV below the conduction-band bottom. It takes more than one electron at once (negative U), and there the charge 0 lies 0.09 eV higher, −1 lies 0.14 eV higher, −2 lies 0.83 eV higher and −3 lies 0.52 eV higher with its hole self-trapped (and its self-interaction taken out).", "At a charge of −4, its 6 nearest O (at first 1.93 to 2.01 Å away) move about 0.15 Å outwards. At a charge of +1, with one unpaired electron and 83% of the atoms' spin on three O, one O atom nearby moves 1.5 Å towards the site, and then has 2 O at 1.36 Å. At a charge of +2, one O atom nearby moves 1.4 Å, and then has 2 O at 1.40 to 1.64 Å, while one other O atom moves 1.0 Å towards the site, and 4 atoms have between them formed 2 O–O bonds of 1.39 Å.", "Formation energy, not settled: 2.92 eV with the Fermi level in mid-gap (2.81 eV at the valence-band top and −3.62 eV at the conduction-band bottom), under the conditions of growth that favour the defect most, with a chemical potential, counted from the element at 0 K, of −8.85 eV for Ti, in equilibrium with O₂ gas at 1000 K and 1 bar, solid SrTiO₃ from the Materials Project and solid Sr₄Ti₃O₁₀ from the Materials Project. Under the conditions that favour it least, it costs 8.58 eV more. Where the energy is below zero, the defect would form until it had moved the Fermi level. These energies put the crystal 5 meV per atom above its competing phases of other formulas, which is within the functional's error, so it is taken as level with them, which narrows the chemical potentials' range or fixes them.", "At a charge of +1 the defect can capture an electron from the conduction-band bottom, which frees 2.01 eV. Its luminescence isn't settled, since its levels aren't, so these numbers are only for information. The atoms then move, by 2.6 amu^½ Å in mass-weighted distance, and give 1.12 eV to phonons, so the emission peaks at 0.90 eV. Of that relaxation, 0.36 eV is the correction for the cell's size, mostly for the ions' polarisation beyond it. The motion and its forces are only those within the cell. By the forces that set off that motion, the phonons' mean energy is 88 meV, and so the Huang–Rhys factor is 13. That makes the band 0.74 eV wide at half its height in the cold, and 0.76 eV at 300 K. The two states' parabolas cross 0.18 eV up, which is the classical barrier to capture without light. Any error in HSE06's gap passes into these energies. This capture is at the level (+1/0), 1.26 eV above the valence-band top and 2.01 eV below the conduction-band bottom. That isn't among the levels above, since the state at a charge of 0 misses being stable by 0.09 eV where it comes nearest. In that state, one O atom nearby moves 1.6 Å, and then has 2 O at 1.46 Å."]}, "run_times": {"this_property": ["Our DFT code, r²SCAN single point (10 atoms, 64 k-points): 5 s on 4 vCPUs (AMD EPYC).", "Our DFT code, HSE06 single point (10 atoms, 64 k-points): 13 s on 16 vCPUs (AMD EPYC).", "Our DFT code, r²SCAN single point with band energies (10 atoms, 144 k-points, bands at 4 k-points): 9 s on 4 vCPUs (AMD EPYC).", "Our DFT code, r²SCAN DFPT Γ-point phonons, permittivity and Born charges with their ground state (10 atoms, 128 k-points, further k-points of its own for the field's response): 18 s on 16 vCPUs (AMD EPYC).", "pydefect, finite-size charge corrections, 44 runs: 2 to 3 s each on 4 vCPUs, summing to 94 s.", "Its runs, timed or not, include those on the perfect crystal, and any on an element, but not those behind its hull of competing phases."]}}